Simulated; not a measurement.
{"formula": "Sc12Co6Ru", "space_group": "Im-3", "property": "relaxed structure and formation energy", "method": {"name": "r²SCAN", "program": "dft", "known_error": "On magnetic metals in our tests, it missed measured formation enthalpies by 0.08 eV per atom and volumes by 2% on average. Its competing phases and elements may have used any of our builds. Put on one zero, their energies agreed within 0.13 meV per atom in nine of ten, but about one magnetic run in fifty ended in another state."}, "notes": ["A learned potential took the relaxation's first steps, and DFT finished it. No distortion of lower symmetry was looked for, except any that an order of spins or orbitals brings, so the crystal may be unstable against one.", "The hull is built from a list of measured and predicted phases of these elements, in the same method. Most of those were relaxed by a learned potential and then loosely by DFT, which in a few left the potential's cell as it was.", "In our tests the cohesive energies of 22 transition metals missed by 0.4 eV per atom on average, and a compound carries its elements' errors in proportion.", "The states at the Fermi level are averaged over about 0.1 eV.", "The formation energy is relative to hcp Sc (ferromagnetic in r²SCAN, unlike the real metal; the moments lower that metal by about 40 meV per Sc atom), ferromagnetic fcc Co (lower in r²SCAN than its usual form) and hcp Ru.", "Our list of phases has no other structure of this formula, so none was compared.", "r²SCAN puts the magnetic metals Cr, Fe and Co too low in energy beside many of their compounds, so one that has been made can seem unstable, most of all where that element is among its competing phases. In our tests, the formation energies of CoSb, Co₂P, Zr₂Co, HfCo₂, FeGe, FeSi and Cr₃Si lay about 0.1 to 0.2 eV per atom above measured ones, but those of Pt's alloys with Cr or Fe (CrPt₃, FePt, FePt₃ and Fe₃Pt) lay about as far below.", "r²SCAN can give a metal moments that are too large, or that the real one lacks, and can choose the wrong order."], "structure": {"cell": {"a": 8.874}, "sites": [["Sc", "24g", 0, 0.19, 0.2902], ["Co", "12e", 0.1215, 0, 0.5], ["Ru", "2a", 0, 0, 0]], "relaxed_in": "r²SCAN", "before_relaxation": {"source": "a calculated one from the Alexandria database", "space_group": "Im-3", "cell": {"a": 8.854}, "sites": [["Sc", "24g", 0, 0.1938, 0.2895], ["Co", "12e", 0.1218, 0, 0.5], ["Ru", "2a", 0, 0, 0]]}}, "values": {"formation_energy_eV_per_atom": -0.139, "energy_above_hull_meV_per_atom": 128, "cohesive_energy_eV_per_atom": 4.51, "band_gap_eV": 0.0, "states_at_fermi_level_per_eV_per_atom": 0.82, "unenhanced_sommerfeld_coefficient_mJ_per_K2_per_mol_of_atoms": 1.93, "density_g_per_cm3": 4.72, "volume_Å3_per_atom": 18.39, "magnetic_order": "ferrimagnetic", "kind_of_order_is_decided_in_this_method": true, "net_moment_μB_per_formula_unit": 1.19, "dimensions_of_bonding": 3, "is_polar": false, "nearest_neighbours_Å": {"Co–Co": 2.16, "Sc–Co": 2.5, "Sc–Ru": 3.08}, "neighbours": {"Sc": "4 Co (1 at 2.50, 2 at 2.73 and 1 at 3.13 Å), 1 Ru at 3.08 Å and 9 Sc (4 at 3.20, 4 at 3.33 and 1 at 3.37 Å)", "Co": "1 Co at 2.16 Å and 8 Sc (2 at 2.50, 4 at 2.73 and 2 at 3.13 Å)", "Ru": "12 Sc at 3.08 Å [icosahedron]"}, "lowest_mixture_of_other_formulas": [{"formula": "ScCo", "space_group": "Pm-3m", "share_of_atoms": 0.632, "formation_energy_eV_per_atom": -0.295, "structure_is_from": "the Materials Project"}, {"formula": "Sc11Ru4", "space_group": "Fm-3m", "share_of_atoms": 0.197, "formation_energy_eV_per_atom": -0.411, "structure_is_from": "the Materials Project"}, {"formula": "Sc", "share_of_atoms": 0.171}], "energy_above_that_mixture_meV_per_atom": 128}, "run_times": {"relaxation_and_ground_state": ["The learned potential PET-OMat, first guess at the structure, which DFT may not use (19 atoms): 12 s on 4 vCPUs (Intel Xeon).", "r²SCAN single point, 4 runs (19 atoms): from 15 s (5×5×5 k-mesh, light settings) to 41 s (256 k-points) on 4 vCPUs (Intel Xeon), summing to 2.0 min.", "r²SCAN single point, 9 runs (spin-polarised): from 31 s (38 atoms, 3×3×3 k-mesh) to 2.0 min (38 atoms, 108 k-points, light settings) on 16 vCPUs, summing to 8.9 min.", "r²SCAN relaxation, 6 runs: from 11 s (19 atoms, 5×5×5 k-mesh, 5 steps) to 13 min (38 atoms, 54 k-points, spin-polarised, 9 steps) on 16 vCPUs, summing to 21 min.", "r²SCAN single point with band energies (19 atoms, 256 k-points, bands at 59 k-points, spin-polarised): 82 s on 16 vCPUs (Intel Xeon).", "Together these used 8.5 vCPU-hours."]}}